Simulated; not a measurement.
{"formula": "FeCuSn4", "space_group": "I4/mcm", "property": "Mössbauer parameters", "of": {"nucleus": "119Sn"}, "method": {"name": "r²SCAN", "program": "dft", "known_error": "In our tests its isomer shifts missed 27 measured ones by 0.12 mm/s on average, and its splittings were typically a quarter off, and too large for tin(II)."}, "notes": ["The parameters are for atoms at rest. Velocities are for the γ ray of 23.87 keV. The splitting has the sign of eQVzz, for the excited level's tabulated quadrupole moment Q of −132 mb (Stone, IAEA, INDC(NDS)-0833, 2021).", "The hyperfine field rests on the calculated magnetic order, leaves out its orbital and dipolar parts, and isn't given as a value. At Sb in Pd₂MnSb it was 15% too large (Phys. Rev. C 13, OSTI 7362589).", "The isomer shift is against CaSnO₃ or SnO₂, from the density at the nucleus by a straight line that is fitted to the measured shifts of 27 sites. How well it ranks similar crystals hasn't been tested.", "Spin–orbit coupling is left out, which can move the gradients at and beside Sn. In our tests it moved some heavy elements' by next to nothing, and Bi's in Bi₂Se₃ by over half.", "The gradients are those of the magnetic state, whose order, uneven filling of the orbitals or slight distortion can give a site a gradient or an asymmetry that the structure's symmetry forbids.", "Where the asymmetry is near 1, the signs and Vzz's axis say little.", "The remaining notes are on the crystal's structure and ground state.", "r²SCAN puts the magnetic metals Cr, Fe and Co too low in energy beside many of their compounds, so one that has been made can seem unstable, most of all where that element is among its competing phases. r²SCAN puts grey tin, the reference for Sn, about 0.1 eV per atom too far below white tin, the metal (against the real difference in Mehl et al., arXiv:2010.07168). So a metal's formation energy can be about 0.1 eV too high for each Sn atom, as our fit to measured intermetallics also finds, with a wide scatter. That changes its energy above the hull only where elemental Sn is a competing phase.", "r²SCAN can give a metal moments that are too large, or that the real one lacks, and can choose the wrong order."], "values": {"sites": {"Sn": {"isomer_shift_mm_per_s": 2.23, "quadrupole_splitting_mm_per_s": -0.72, "Vzz_1e21_V_per_m2": 7.65, "asymmetry": 0.94, "Vzz_axis": "at 81° to its shortest bond (to Fe)", "contact_hyperfine_field_T": null}}}, "structure": {"cell": {"a": 6.546, "c": 11.291}, "sites": [["Fe", "4a", 0, 0, 0.25], ["Cu", "4c", 0, 0, 0], ["Sn", "16l", 0.162, 0.662, 0.1339]], "relaxed_in": "r²SCAN", "starting_structure": "a calculated one from the Alexandria database"}, "ground_state": {"method": "r²SCAN", "program": "dft", "energy_above_hull_meV_per_atom": 185, "magnetic_order": "antiferromagnetic"}, "notes_on_the_results": {"notes": ["At Sn the calculation gives a contact hyperfine field of zero.", "By Löwdin's projections, Sn's valence shell holds 1.54 s and 2.67 p electrons, of which the p orbital along the axis of Vzz holds 0.83 electrons, and the two across it 0.92 each on average. These counts move charge from anions to cations, so they compare only between sites with like neighbours, and to about 0.03 electron. In our tests an imbalance of under 0.2 electron followed the gradient poorly. In a few test crystals an s electron was worth about +3.6 mm/s of shift, and a p electron −0.4."]}, "run_times": {"this_property": ["r²SCAN single point with electric field gradients, 2 runs (24 atoms, spin-polarised): 56 s (192 k-points) and 1.9 min (384 k-points) on 16 vCPUs (Intel Xeon).", "r²SCAN single point (24 atoms, 192 k-points, spin-polarised): 63 s on 16 vCPUs (Intel Xeon).", "Together these used 62 vCPU-minutes."]}}